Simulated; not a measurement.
{"formula": "Ba2LaGeSe5", "space_group": "Cmc2_1", "property": "plasma frequency and Fermi velocity", "method": {"name": "r²SCAN+rVV10", "program": "The DFT code and BoltzTraP2 26.3.1", "known_error": "In our tests on 28 metals, its plasma frequencies missed the measured ones by 13% in the median and were mostly too high, most of all in the magnets Fe and FeSn, at 1.7 and 2.6 times the measured."}, "notes": ["BoltzTraP2 interpolated the bands from 195 irreducible k-points. The sums over the Fermi surface are at 300 K, without spin–orbit coupling. The plasma frequency is Drude's, unscreened. All electrons are taken to have one mean free path λ, which isn't calculated. Correlations that make electrons heavier are left out."], "caution": "Some of these results are doubtful; see the notes after them.", "structure": {"cell": {"a": 4.541, "b": 18.652, "c": 13.04}, "sites": [["Ba", "4a", 0, 0.1172, 0], ["Ba", "4a", 0, 0.1231, 0.3526], ["La", "4a", 0, 0.2007, 0.659], ["Ge", "4a", 0, 0.4489, 0.2575], ["Se", "4a", 0, 0.0336, 0.68], ["Se", "4a", 0, 0.2993, 0.0114], ["Se", "4a", 0, 0.3208, 0.3182], ["Se", "4a", 0, 0.3542, 0.676], ["Se", "4a", 0, 0.4965, 0.9229]], "relaxed_in": "r²SCAN+rVV10", "starting_structure": "a calculated one from the Alexandria database"}, "values": {"plasma_frequency_eV": 2.16, "rms_fermi_velocity_1e5_m_per_s": 11.2, "resistivity_times_mean_free_path_1e-16_ohm_m2": 118, "lowest_plasma_frequency_eV": 0.1, "highest_plasma_frequency_eV": 3.74, "resistivity_times_mean_free_path_along_best_axis_1e-16_ohm_m2": 39.3, "resistivity_times_mean_free_path_along_worst_axis_1e-16_ohm_m2": null}, "ground_state": {"method": "r²SCAN+rVV10", "program": "dft", "energy_above_hull_meV_per_atom": 39, "magnetic_order": "none"}, "notes_on_the_results": {"notes": ["The plasma frequency is 3.74 eV along a, 0.16 along c and 0.10 along b, with a root mean square of 2.16. On their own k-mesh, these sums have 0.044 states per eV and atom at the Fermi level.", "The resistivity times λ is 39.3 × 10⁻¹⁶ Ω m² along a, 21000 along c and 56000 along b, with a harmonic mean of 118. A product of over 999 isn't given as a value, since it is only rough, and the k-mesh's noise can make it far too low.", "A plasma frequency under 0.2 eV may be mostly the k-mesh's noise.", "Its free electrons move almost only along one direction. Such a metal often opens a gap by a Peierls distortion, which needs a larger cell or less symmetry than the relaxation allows."]}, "run_times": {"this_property": ["r²SCAN+rVV10 single point with band energies, 5 runs (18 atoms, 120 k-points): from 28 s (bands at 34 k-points) to 3.0 min (bands at 320 k-points) on 16 vCPUs (AMD EPYC), summing to 8.7 min.", "BoltzTraP2, band interpolation and Boltzmann transport, 3 runs (18 atoms, 2 bands): from 2 s (88 irreducible k-points) to 3 s (195 irreducible k-points) on 4 vCPUs (AMD EPYC), summing to 8 s.", "Together these used 2.3 vCPU-hours."]}}